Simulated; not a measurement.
{"formula": "LaCuSi", "space_group": "P6_3/mmc", "property": "surface energy and work function", "of": {"face": "(1 0 -1 0)", "termination": "half a plane of La, with CuSi at 1.22 Å beneath it as cut"}, "method": {"name": "r²SCAN on a slab", "program": "our DFT code", "known_error": "In our r²SCAN tests, work functions were 0.2 eV too low on average and up to 0.7 (37 faces of 16 crystals), and five elements' mean surface energies within 21% of measurement; compounds' are untested."}, "notes": ["The surface stress is rough: in our test on one face of a metal, it went from 0.8 to 1.9 N/m with the mesh and the thickness.", "The cut leaves half of one plane on each side, and a face that ends in a whole plane can have very different values.", "The cut breaks 17.0 La–Cu (3.21 Å), 17.0 La–Si (3.21 Å) and 5.7 Cu–Si (2.43 Å) bonds per nm², for the two new faces together.", "The slab is bare and stoichiometric. A learned potential (PET-OMat) chose its cut and starting positions, from which r²SCAN relaxed it. A reconstruction may have been missed, and no other thickness was tried."], "structure": {"cell": {"a": 4.215, "c": 8.391}, "sites": [["La", "2a", 0, 0, 0], ["Cu", "2c", "1/3", "2/3", 0.25], ["Si", "2d", "1/3", "2/3", 0.75]], "relaxed_in": "r²SCAN", "starting_structure": "a measured one from the Crystallography Open Database", "slab": {"atoms": 24, "thickness_A": 14.6, "surface_cell": {"a": 4.21, "b": 8.39, "gamma": 90.0}}}, "values": {"surface_energy_J_per_m2": 1.45, "work_function_eV": 1.82, "tensile_surface_stress_averaged_over_directions_N_per_m": 0.0, "outer_atoms_move_out_from_slab_middle_A": {"La": -0.1}}, "ground_state": {"method": "r²SCAN", "program": "our DFT code", "energy_above_hull_meV_per_atom": 0, "magnetic_order": "none"}, "notes_on_the_results": {"notes": ["The remaining notes are on the crystal's structure and ground state.", "An estimate puts this formula's other structure higher. It rests on a stored DFT result in VASP's r²SCAN, shifted by a fit to the scale of our DFT code's r²SCAN. Only the shift depends on a structure that a learned potential relaxed."]}, "run_times": {"this_property": ["The learned potential PET-OMat, first guess at the structure, which DFT may not use (6 atoms): 10 s on 4 vCPUs (AMD EPYC).", "The learned potential PET-OMat, screening and relaxations of candidate slabs, 3 runs (at most 112 atoms): from 25 s (1 face) to 4.3 min (13 faces) on 16 vCPUs, summing to 5.5 min.", "Our DFT code, r²SCAN relaxation in a fixed cell, 4 runs (cell with vacuum): from 16 s (12 atoms, 81 k-points, 6 steps) to 71 s (24 atoms, 45 k-points, 6 steps) on 16 vCPUs (AMD EPYC), summing to 2.9 min.", "Our DFT code, r²SCAN single point, 4 runs: from 22 s (12 atoms, 832 k-points) to 72 s (24 atoms, 91 k-points, cell with vacuum) on 16 vCPUs (AMD EPYC), summing to 2.9 min.", "Our DFT code, r²SCAN single point, 4 runs: from 14 s (6 atoms, 1,352 k-points) to 81 s (6 atoms, 1,560 k-points) on 4 vCPUs (AMD EPYC), summing to 3.0 min.", "Together these used 3.2 vCPU-hours.", "These runs were for 4 cuts of its faces together."]}}